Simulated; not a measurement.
{"formula": "MgS", "space_group": "F-43m", "property": "relaxed structure and ground state", "method": {"name": "r²SCAN", "program": "dft", "in_general": "The crystal is relaxed with density functional theory in a plane-wave PAW code, using r²SCAN, a meta-GGA functional, with spin. DFT starts from a learned potential's guess (PET-MAD or PET-OMat) where that lies near the starting structure, and from the starting structure too where the guess goes far. A few collinear magnetic orders are tried wherever a moment survives, and the relaxation keeps the starting symmetry unless such an order lowers it. All this is at 0 K, for perfectly ordered crystals, without zero-point energy, spin–orbit coupling, a Hubbard U or long-range dispersion forces."}, "structure": {"cell": {"a": 5.663}, "sites": [["Mg", "4a", 0, 0, 0], ["S", "4c", 0.25, 0.25, 0.25]], "relaxed_in": "r²SCAN", "starting_structure": "a calculated one from the Open Quantum Materials Database", "before_relaxation": {"space_group": "F-43m", "cell": {"a": 5.68}, "sites": [["Mg", "4a", 0, 0, 0], ["S", "4c", 0.25, 0.25, 0.25]]}}, "values": {"volume_Å3_per_atom": 22.7, "density_g_per_cm3": 2.06, "formation_energy_eV_per_atom": -1.645, "cohesive_energy_eV_per_atom": 3.98, "band_gap_eV": 4.14, "least_direct_gap_eV": 4.14, "magnetic_order": "none"}, "notes_on_the_results": {"notes": ["Relaxed MgS: space group F-43m, 2 atoms in the primitive cell, 22.70 Å³ per atom, 2.06 g/cm³", "Neighbours: Mg has 4 S at 2.45 Å [MgS₄ tetrahedron]. S has 4 Mg at 2.45 Å.", "Formation energy: −1.645 eV per atom, from hcp Mg (space group P6_3/mmc) and orthorhombic S₈ (space group Fddd).", "Magnetism: no moments survive from a start with parallel spins.", "Band gap (r²SCAN): 4.14 eV, direct, at Γ."]}, "run_times": {"this_calculation": ["r²SCAN single point, 2 runs (2 atoms): 3 s (6×6×6 k-mesh, spin-polarised) and 5 s (9×9×9 k-mesh) on 4 vCPUs.", "r²SCAN relaxation (2 atoms, 6×6×6 k-mesh, 2 steps): 4 s on 4 vCPUs (Intel Xeon Platinum 8488C).", "r²SCAN single point with band energies, 4 runs (2 atoms, 6×6×6 k-mesh): from 3 s (bands at 51 k-points) to 6 s (bands at 9 k-points) on 4 vCPUs, summing to 15 s.", "Together these used 1.8 vCPU-minutes."]}}